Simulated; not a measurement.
{"formula": "LaMg5Rh2", "space_group": "Immm", "property": "plasma frequency and Fermi velocity", "method": {"name": "r²SCAN", "program": "The DFT code and BoltzTraP2 26.3.1", "known_error": "In our tests on 28 metals, its plasma frequencies missed the measured ones by 13% in the median and were mostly too high, most of all in the magnets Fe and FeSn, at 1.7 and 2.6 times the measured."}, "notes": ["BoltzTraP2 interpolated the bands from 4017 irreducible k-points. The sums over the Fermi surface are at 300 K, without spin–orbit coupling. The plasma frequency is Drude's, unscreened. All electrons are taken to have one mean free path λ, which isn't calculated. Correlations that make electrons heavier are left out."], "structure": {"cell": {"a": 4.19, "b": 8.296, "c": 9.738}, "sites": [["La", "2a", 0, 0, 0], ["Mg", "2d", 0.5, 0, 0.5], ["Mg", "8l", 0, 0.1808, 0.3324], ["Rh", "4j", 0.5, 0, 0.2276]], "relaxed_in": "r²SCAN", "starting_structure": "a calculated one from the Alexandria database"}, "values": {"plasma_frequency_eV": 4.44, "rms_fermi_velocity_1e5_m_per_s": 6.14, "resistivity_times_mean_free_path_1e-16_ohm_m2": 16.2, "lowest_plasma_frequency_eV": 4.23, "highest_plasma_frequency_eV": 4.76, "resistivity_times_mean_free_path_along_best_axis_1e-16_ohm_m2": 13.7, "resistivity_times_mean_free_path_along_worst_axis_1e-16_ohm_m2": 18.6}, "ground_state": {"method": "r²SCAN", "program": "dft", "energy_above_hull_meV_per_atom": 16, "magnetic_order": "none"}, "notes_on_the_results": {"notes": ["The plasma frequency is 4.76 eV along a, 4.32 along c and 4.23 along b, with a root mean square of 4.44. On their own k-mesh, these sums have 0.42 states per eV and atom at the Fermi level.", "The resistivity times λ is 13.7 × 10⁻¹⁶ Ω m² along a, 17.0 along c and 18.6 along b, with a harmonic mean of 16.2."]}, "run_times": {"this_property": ["r²SCAN single point with band energies (8 atoms, 288 k-points, bands at 78 k-points): 17 s on 4 vCPUs (AMD EPYC).", "r²SCAN single point with band energies, 9 runs (8 atoms, 288 k-points): from 9 s (bands at 192 k-points) to 33 s (bands at 2,008 k-points) on 16 vCPUs (AMD EPYC), summing to 2.8 min.", "BoltzTraP2, band interpolation and Boltzmann transport, 4 runs (8 atoms, 5 bands): from 5 s (192 irreducible k-points) to 13 s (1,362 irreducible k-points) on 4 vCPUs (Intel Xeon), summing to 30 s.", "BoltzTraP2, band interpolation and Boltzmann transport (8 atoms, 5 bands, 4,017 irreducible k-points): 60 s on 32 vCPUs (AMD EPYC).", "Together these used 79 vCPU-minutes."]}}